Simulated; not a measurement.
{"film": "amorphous In–Ga–Zn oxide (In:Ga:Zn = 2:3:1)", "defect": "an oxygen vacancy", "method": "Plane-wave PAW DFT in VASP 6.6.1, with the potentials In_d, Ga_d_GW, Zn, O and H, at 450 eV, in a periodic amorphous cell of about 72 metal atoms, made self-consistent at the one k-point (¼, ¼, ¼). Each run begins with a rough one in PBEsol, which in a charged cell gives a BRMIX warning, as it starts from neutral atoms. Every run is a single point at a structure that r²SCAN relaxed in our DFT code, in a cell that a learned potential had quenched. A defect's structure is a minimum from a search about one site. It needn't be the lowest there, nor its charge the stable one. The cell has one defect for about 100 O, and a uniform background cancels any charge. Its O are matched to the perfect film's by the least movement, which also names any vacant site, and a distance from the defect is from the nearest of that site and its H. r²SCAN and LAK are meta-GGAs, and HSE06 is a screened hybrid. A quadrupole coupling, as NMR sees it, is C_Q = eQV_zz/h, where V_zz is the largest principal value in size of the electric field gradient at the nucleus, with the atoms at rest and no spin. η is that tensor's asymmetry, from 0 to 1, and near 1 the sign of C_Q means little. Q is 2.85783 for ²H, −25.58 for ¹⁷O, 772 for ¹¹⁵In, 107 for ⁷¹Ga and 122 for ⁶⁷Zn, in mb (Pyykkö, Mol. Phys. 116, 1328, 2018), the last good to 8%. The cores are frozen, so their polarisation is left out. The atoms described are any H, any hydroxyl's O, the nearest metal to any H on metal and, where electrons are trapped, the nearby metal or pair of metals whose spheres gain most s electrons in r²SCAN. Beside an H, those must also match the metals that hold the electrons in our DFT code. If that leaves no O or no metal, the most changed one is added, which is that within 4 Å whose 1s level the defect moves most, up or down. In, Ga and Zn count as bonded to O within 2.65, 2.35 and 2.5 Å, and to H within 2.45, 2.2 and 2.25, and H to O within 1.3.", "film's_making": "The film is modelled by 8 cubic, periodic and stoichiometric cells of 174 atoms, with no surface and no hydrogen of their own. A learned potential cooled each from a melt, at 10 K/ps from 1,900 to 700 K, at no pressure. r²SCAN relaxed the cells to zero pressure, though a cube keeps a shear stress of about 1 GPa, and aged them: it put a vacancy (neutral, and +2) or a proton at each O, or a hydride beside each metal atom, relaxed, undid that and relaxed again, and kept any form that was over 0.04 eV lower with no O–O or metal–metal bond. A wider search can still find lower ones. A sputtered or ALD film isn't made so, and its structure may differ.", "known_errors": "Against PySCF's r²SCAN with all electrons in 11 small molecules, the gradients at In, Ga and Zn were on average 10 to 12% too small with the usual potentials, and 2 to 4% with semicore ones, which free the next s and p shells. With either they were about 4% too small at O, and 3% too large at H. In four cells of amorphous InGaZnO₄, semicore potentials raised In's by 10%, Ga's by 9% and Zn's by 4%. No value here is corrected for that. In five defects' cells with the usual potentials, a cutoff of 600 eV or four k-points moved an element's in r²SCAN by under 1% on average. No larger cell was tried, and no second code has repeated a film.", "lab_check": "Against seven measured couplings of Zn, Ga and O in crystalline oxides and hydroxides, r²SCAN's median miss was 20%, which misses our bar of 15%, LAK's 20% and HSE06's 18%. r²SCAN's were 20 to 26% too small at three Ga, 43% at the one Zn, and up to 17% too large at three O. With semicore potentials, which we tried afterwards, its median miss was 18%. We found none at In or H, or in a film.", "series": "Quadrupole couplings: oxygen vacancies in amorphous In–Ga–Zn oxide (In:Ga:Zn = 2:3:1)", "cell": {"name": "cell 7, site 93, from a later search", "atoms_with_no_defect": "In24 Ga36 Zn12 O102", "side_Å": 12.98, "film's_density_g/cm³": 5.81}, "charge": "+2", "metals_about_the_vacant_site_in_the_perfect_film": "InGaZn", "atoms_within_4_Å_of_the_defect_or_described_below,_by_their_numbers_in_this_cell,_xyz_in_Å": "the vacant site: 0.00 0.00 0.00; Zn 71: -1.29 0.06 1.13; O 153: 0.25 -1.04 1.43; Ga 58: 1.72 -0.68 0.40; O 146: 1.91 0.89 -0.56; In 3: 0.31 1.53 -1.69; O 164: -1.53 1.85 0.36; O 150: 2.03 -1.75 -1.05; O 138: -1.60 -1.81 -1.75; O 156: -1.45 0.93 -2.57; O 73: -1.00 0.63 3.03; O 112: -3.25 -0.17 0.60; O 128: 1.34 0.41 -3.22; O 166: 3.09 -0.45 1.62; Ga 36: 0.53 -1.02 3.32; O 118: 0.22 3.44 -0.96; Ga 39: -1.69 -0.77 -3.28; In 0: 3.10 -0.12 -2.19; O 169: 0.74 3.10 2.06; Ga 40: -3.37 1.80 0.26; Ga 29: 0.38 1.87 3.39; O 76: -2.32 -2.50 2.00", "nuclei": [{"nucleus": "¹⁷O of atom 153", "is": "the most changed O within 4 Å", "neighbours_(and_how_many_O_each_metal_has)": "Ga at 1.83 Å (4 O), Ga at 1.91 Å (5 O), Zn at 1.91 Å (4 O)", "from_the_defect_Å": 1.79, "in_the_perfect_film": "Ga at 1.84 Å (5 O), Ga at 1.84 Å (4 O)", "moved_from_there_Å": 1.3, "in_the_perfect_film_in_r²SCAN": {"C_Q_MHz": 4.97, "η": 0.68}, "C_Q_MHz": {"r²SCAN": 5.11, "LAK": 4.77, "HSE06": 5.25}, "η": {"r²SCAN": 0.48, "LAK": 0.51, "HSE06": 0.49}}, {"nucleus": "⁶⁷Zn of atom 71", "is": "the most changed metal within 4 Å", "neighbours": "O at 1.91, 1.97, 2.01 and 2.05 Å; nearest metal Ga at 2.85 Å", "from_the_defect_Å": 1.71, "in_the_perfect_film": "O at 1.85, 1.91, 1.99 and 2.02 Å; nearest metal Ga at 2.97 Å", "moved_from_there_Å": 0.41, "in_the_perfect_film_in_r²SCAN": {"C_Q_MHz": -18.5, "η": 0.62}, "C_Q_MHz": {"r²SCAN": -25.0, "LAK": -25.2, "HSE06": -26.2}, "η": {"r²SCAN": 0.59, "LAK": 0.58, "HSE06": 0.54}}], "other_atoms_within_4_Å": {"columns": "the atom (and its neighbours), its distance from the defect in Å, C_Q in MHz in the perfect film in r²SCAN, the same here in r²SCAN, LAK and HSE06, and η here in r²SCAN", "rows": ["Ga 58 (4 O) 1.89 14.9 13.6 13.7 14.1 0.91", "O 146 (In2Ga, was In3) 2.18 4.15 3.97 3.75 4.04 0.27", "In 3 (4 O, was 5 O) 2.30 109 468 460 491 0.20", "O 164 (InGaZn) 2.43 4.54 4.20 3.96 4.36 0.51", "O 150 (InGa2) 2.88 5.78 5.11 4.81 5.31 0.66", "O 138 (In2Ga) 2.99 4.30 3.39 3.14 3.51 0.11", "O 156 (InGa2) 3.09 5.46 5.83 5.42 6.07 0.27", "O 73 (Ga3Zn) 3.26 2.39 -3.30 -3.17 -3.41 0.93", "O 112 (InGa2Zn) 3.31 2.72 2.42 2.29 2.55 0.55", "O 128 (In2Ga) 3.51 4.60 4.86 4.48 5.11 0.70", "O 166 (Ga2Zn) 3.51 5.79 6.10 5.79 6.26 0.20", "Ga 36 (5 O) 3.51 -26.8 12.4 12.7 13.0 0.82", "O 118 (In2Ga) 3.58 6.21 6.44 5.99 6.70 0.23", "Ga 39 (4 O) 3.76 15.4 -14.2 -14.2 -14.8 0.74", "In 0 (6 O, was 5 O) 3.80 251 -147 -145 -154 0.51", "O 169 (InGa2) 3.80 -5.47 -5.53 -5.31 -5.66 0.94", "Ga 40 (4 O, was 5 O) 3.83 29.1 22.4 22.6 23.4 0.24", "Ga 29 (4 O) 3.89 -17.9 15.5 15.5 16.0 0.76", "O 76 (Ga2Zn) 3.95 4.99 4.28 4.04 4.41 0.67"]}, "run_times": ["r²SCAN ground state, with core levels and field gradients, in VASP, 2 runs (173 to 174 atoms): 748 to 752 s each on 16 vCPUs (AMD EPYC).", "LAK ground state, with core levels and field gradients, in VASP (173 atoms): 850 s on 16 vCPUs (AMD EPYC).", "HSE06 ground state, with core levels and field gradients, in VASP (173 atoms): 3,050 s on 16 vCPUs (AMD EPYC)."]}